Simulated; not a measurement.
{"title": "First ligand exchange, on hydroxylated α-Al₂O₃(0001), with 15.3 bridging OH per nm²: Ti(OMe)₄ monomer binds at O–H and loses OMe as MeOH", "sort": "first ligand exchange", "process": "Steps of this sort occur in a precursor's half-cycle of atomic layer deposition. These molecules and this surface are one of many combinations that were calculated for comparison, and need not be a working process.", "equation": "O–H* + Ti(OMe)₄ → O–Ti(OMe)₃* + MeOH", "notation": "A star marks what is bound to the surface. OMe is methoxo. Ti(OMe)₄ arrives as a monomer. Such compounds can form dimers or chains, and the energies leave out what it takes to part those.", "surface": "hydroxylated α-Al₂O₃(0001), with 15.3 bridging OH per nm²", "molecules": ["Ti(OMe)₄, tetramethoxotitanium", "MeOH, methanol"], "series": [{"series": "on several surfaces: Ti(OMe)₄ monomer binds at X–H and loses OMe as MeOH", "what_changes": "the surface", "here": "hydroxylated α-Al₂O₃(0001), with 15.3 bridging OH per nm²"}, {"series": "on hydroxylated α-Al₂O₃(0001), with 15.3 bridging OH per nm²: M(OMe)₄ binds at O–H and loses OMe as MeOH", "what_changes": "the central atom M", "here": "Ti (monomer)"}, {"series": "on hydroxylated α-Al₂O₃(0001), with 15.3 bridging OH per nm²: TiL₄ binds at O–H and loses L as HL", "what_changes": "the ligand L", "here": "OMe (monomer)"}, {"series": "on hydroxylated α-Al₂O₃(0001), with 15.3 bridging OH per nm²: a precursor of Ti binds at O–H and loses OMe as MeOH", "what_changes": "the rest of the precursor", "here": "Ti(OMe)₄ monomer"}], "method": {"slab": "The slab was cut from the bulk crystal, with 4 Al–O₃–Al layers, of which the lowest is held. Each outer Al was replaced by three H. Its back is bare and relaxed. The cell has r²SCAN+rVV10's own lattice constants. For this record DFT relaxed all but the 35 held atoms of the slab's 154 (Al₄₉H₂₁O₈₄), in a periodic cell of 12.58 by 12.58 Å at 120° (1.37 nm²) that is 25 Å high. Any DFT that went into making the slab beforehand, as for its lattice constants, was done in our DFT code, another plane-wave PAW code.", "dft": "Plane-wave PAW DFT in VASP 6.6.1, with a cutoff of 500 eV, the Γ point alone, Gaussian smearing of 0.01 eV and a dipole correction. Each gas is one molecule in a box, at the same cutoff. The PAW datasets are VASP's Al, C_GW_new, H_GW, O_GW_new and Ti_sv_GW, whose projectors are applied in real space on slabs. Structures were converged on r²SCAN+rVV10's own forces, to 0.03 eV/Å unless a doubt says otherwise, by our optimiser, in which a learned potential only chooses the next point. Each energy is then a single point from a fresh start, with its total moment held at a whole number. Where a closed shell on a slab had orbitals that polarise easily, or a narrow gap, a start with opposed moments was tried too, and a triplet if that won, if the gap was narrow or, in r²SCAN+rVV10, if one atom had filled and empty levels close together. A molecule with a small gap was tried at other total moments. Other methods began from r²SCAN+rVV10's moments, and on a slab kept an open shell's total. The lowest state is given, and that search can miss a lower one. The values in HSE06-D3(BJ), rev-vdW-DF2 and RPBE are such single points on r²SCAN+rVV10's structures, and not those methods' own minima or saddles. RPBE has no dispersion term, so can put a state that dispersion binds, as it does a large adsorbed molecule, far too high. Short launches in RPBE start each run, seed its spins, and print the charges of r²SCAN+rVV10's orbitals, which they then hold still. Their energies and forces, of which VASP can warn, aren't used.", "search": "Paths were searched with the potential PET-MAD (PET-MAD-S 1.6, learned from r²SCAN without spin), with D3(BJ) added. From 28 choices of reacting atoms it relaxed 219 poses with the bonds half made, tried to climb from 32 of them to saddles, and drove the bonds from 20 other starts, and found 32 paths, repeats included. The choices were of these sorts: at an OH bonded to two Al, with that group's own hydrogen; at an OH bonded to two Al, with the proton of a neighbour, an OH bonded to two Al; at an OH bonded to two Al, with that group's own hydrogen, from a start that also touches an OH bonded to two Al. A second learned potential made 192 further searches for saddles and relaxed 200 poses of the adsorbed gas. 7 of the lowest paths were then tried in DFT. Each saddle has a negative curvature in DFT, and was followed down on both sides. A lower path, or another reaction altogether, may exist. Any barrier between the gas and the path's start wasn't searched for in DFT.", "zero_point_terms": "They are harmonic, from the vibrations of 13 atoms at and around the reacting bonds, with all the others held. Each is for r²SCAN+rVV10's own states, and needn't suit a method whose value is between others. None is given for a value whose free molecule isn't wholly among those atoms. DFT's are from central differences of 0.03 Å, which soften the turning of an X–H, so that a free H₂'s or HF's reads up to about 200i cm⁻¹. "}, "known_errors": ["This sort of step missed our check against measurements. Against 4 measured apparent activation energies, of silanes with silica's OH and of water with Al–CH₃, with zero-point terms added, r²SCAN+rVV10 was off by 0.27 eV on average (31% of their mean size), and too low in 2. On the same structures the error was 0.26 eV (30%) in HSE06-D3(BJ), 0.28 eV (33%) in rev-vdW-DF2, 0.48 eV (56%) in RPBE. Of 5 differences over 0.3 eV between those cases, r²SCAN+rVV10 had the right sign in 3, and was off by 0.45 eV (55%) on average. One reference was measured in supercritical CO₂, and one is our slope through two measured rates. No barrier of a metal precursor, or on a nitride, was checked. As a rough test of energies, one molecule's ligand exchanges in r²SCAN+rVV10 released this share of a whole cycle's measured heat, which includes the film's condensation: 72% for Al₂O₃. These checks, and any counts of repeated searches, are from calculations in our DFT code, another code. On our DFT code's structures for 81 cases, VASP's barriers and energies differed from that code's by a mean 0.016 eV in r²SCAN+rVV10 (1.4% of their mean size), by 0.009 eV or less in HSE06-D3(BJ) and RPBE (under 1%), and by 0.031 eV in rev-vdW-DF2 (3%). In the 38 quickest of 64 cases that were repeated whole, r²SCAN+rVV10's values differed by a median 0.013 eV (1%). But three of those searches ended with another path or site, and had values up to fourfold, or 1.5 eV, apart.", "In 97 random steps of this kind, searched with one potential, a second search with twice the tries found a path more than 0.1 eV lower, or one with no barrier, in 16, where barriers averaged 0.9 eV. Three slower ones hadn't ended, and neither search can find a mechanism that wasn't among its routes.", "In our DFT code, a finer k-mesh moved barriers and reaction energies by under 0.01 eV on average (under 1%), and by 0.17 eV at most.", "Energies are electronic ones, extrapolated to no smearing, with no zero-point, thermal or entropy terms and no spin–orbit coupling. They hold for this slab and coverage, and the slab's size wasn't varied for this case."], "doubts": ["Some of these results are doubtful; see the notes after them."], "reacting_bonds": {"site_and_mechanism": "at an OH bonded to two Al, with that group's own hydrogen", "bonds_to_form": ["H135–O162", "Ti155–O114"], "bonds_to_break": ["O114–H135"], "bonds_free_to_break_or_stay": ["Ti155–O162"]}, "outcome": "One saddle was found on the path. The path's largest rise is from the path's end to the products apart.", "values": [{"quantity": "barrier", "definition": "The energy of the saddle less that of the adsorbed complex. The path itself starts 0.42 eV above the latter, and no barrier between those two was calculated.", "eV": {"r²SCAN+rVV10": 0.58, "HSE06-D3(BJ)": 0.68, "rev-vdW-DF2": 0.61, "RPBE": 1.13}, "agreement": "The slab's 3 methods with dispersion span 0.10 eV, or 17% of r²SCAN+rVV10's value.", "zero_point_term_to_add_eV": {"r²SCAN+rVV10": -0.1}}, {"quantity": "saddle's energy from the gas", "definition": "The energy of the saddle less that of the reactants apart. It's negative where the saddle lies below the gas's level.", "eV": {"r²SCAN+rVV10": -0.84, "HSE06-D3(BJ)": -0.77, "rev-vdW-DF2": -0.61, "RPBE": 1.52}, "agreement": "The slab's 3 methods with dispersion agree on the sign, and span 0.23 eV, or 27% of r²SCAN+rVV10's value. RPBE, without dispersion, has the opposite sign to r²SCAN+rVV10."}, {"quantity": "reverse barrier", "definition": "The energy of the saddle less that of the path's end.", "eV": {"r²SCAN+rVV10": 0.78, "HSE06-D3(BJ)": 0.92, "rev-vdW-DF2": 0.77, "RPBE": 1.03}, "agreement": "The slab's 3 methods with dispersion span 0.15 eV, or 19% of r²SCAN+rVV10's value.", "zero_point_term_to_add_eV": {"r²SCAN+rVV10": -0.11}}, {"quantity": "largest rise", "definition": "Each method's own largest rise from one state to a later one, between the reactants and the products, among the states that it calculated. In r²SCAN+rVV10 it's from the path's end to the products apart.", "eV": {"r²SCAN+rVV10": 0.82, "HSE06-D3(BJ)": 0.76, "rev-vdW-DF2": 0.75, "RPBE": 1.52}, "agreement": "The slab's 3 methods with dispersion span 0.07 eV, or 9% of r²SCAN+rVV10's value.", "zero_point_term_to_add_eV": {"r²SCAN+rVV10": -0.06}}, {"quantity": "adsorption energy", "definition": "The energy of the adsorbed complex less that of the reactants apart. It's negative where the gas binds, before it reacts. Only places near the reacting sites were searched.", "eV": {"r²SCAN+rVV10": -1.43, "HSE06-D3(BJ)": -1.44, "rev-vdW-DF2": -1.22, "RPBE": 0.39}, "agreement": "The slab's 3 methods with dispersion agree on the sign, and span 0.22 eV, or 15% of r²SCAN+rVV10's value. RPBE, without dispersion, has the opposite sign to r²SCAN+rVV10."}, {"quantity": "reaction energy", "definition": "The energy of the products apart less that of the reactants apart. It's negative where the step releases energy. The surface after was relaxed from this path's end, and may not be in its lowest form.", "eV": {"r²SCAN+rVV10": -0.8, "HSE06-D3(BJ)": -0.92, "rev-vdW-DF2": -0.63, "RPBE": 0.69}, "agreement": "The slab's 3 methods with dispersion agree on the sign, and span 0.29 eV, or 36% of r²SCAN+rVV10's value. RPBE, without dispersion, has the opposite sign to r²SCAN+rVV10."}, {"quantity": "reaction energy to the lowest product found", "definition": "The same equation's energy, to the lowest product of a separate search over sites and conformers, which a learned potential proposed and DFT relaxed. No path to that product was calculated. This case's series take this value. Its route or site, before it relaxed: at an OH bonded to two Al, with that group's own hydrogen, from a start that also touches an OH bonded to two Al. In it O114 is bonded to H135, Al110 and Al100; O121 is bonded to Al107, Ti155 and Al100; Ti155 is bonded to O167, O162, O121, O172, O128 and O113.", "eV": {"r²SCAN+rVV10": -1.17, "HSE06-D3(BJ)": -1.29, "rev-vdW-DF2": -0.98, "RPBE": 0.27}, "agreement": "The slab's 3 methods with dispersion agree on the sign, and span 0.31 eV, or 26% of r²SCAN+rVV10's value. RPBE, without dispersion, has the opposite sign to r²SCAN+rVV10."}, {"quantity": "reaction energy before anything leaves", "definition": "The energy of the path's end less that of the reactants apart.", "eV": {"r²SCAN+rVV10": -1.62, "HSE06-D3(BJ)": -1.69, "rev-vdW-DF2": -1.38, "RPBE": 0.48}, "agreement": "The slab's 3 methods with dispersion agree on the sign, and span 0.31 eV, or 19% of r²SCAN+rVV10's value. RPBE, without dispersion, has the opposite sign to r²SCAN+rVV10."}, {"quantity": "desorption energy of what leaves", "definition": "The energy of the products apart less that of the path's end. It includes the surface's relaxation afterwards, and no barrier to it was searched for.", "eV": {"r²SCAN+rVV10": 0.82, "HSE06-D3(BJ)": 0.76, "rev-vdW-DF2": 0.75, "RPBE": 0.2}, "agreement": "The slab's 3 methods with dispersion agree on the sign, and span 0.07 eV, or 9% of r²SCAN+rVV10's value. RPBE, without dispersion, has the same sign as r²SCAN+rVV10.", "zero_point_term_to_add_eV": {"r²SCAN+rVV10": -0.06}}], "rate_constants": {"about": "log₁₀ of rates in s⁻¹ over one saddle at one site, by harmonic transition-state theory. Each takes its method's energies, and r²SCAN+rVV10's quantum vibrations of the atoms that the zero-point terms cover, with those under 50 cm⁻¹ raised to that. The spread is that of the methods with dispersion. It isn't the whole error, since tunnelling, other paths, anharmonic motion and the other atoms' entropy are left out. None is given where a barrier is too low for the theory, or from a molecule that the method binds by under 3kT. They haven't been checked against measurements, and aren't rates of growth or etching.", "tables": [{"of": "From the adsorbed complex over the saddle. The molecule can desorb instead, so this doesn't rank gases by how readily they react. Another stretch of the step rises by more than this barrier, so the whole step can be slower.", "rates": [{"celsius": 100, "log10_per_second": {"r²SCAN+rVV10": 5.5, "HSE06-D3(BJ)": 4.2, "rev-vdW-DF2": 5.2, "RPBE": null}, "spread_in_decades": 1.3}, {"celsius": 200, "log10_per_second": {"r²SCAN+rVV10": 6.9, "HSE06-D3(BJ)": 5.8, "rev-vdW-DF2": 6.6, "RPBE": null}, "spread_in_decades": 1.1}, {"celsius": 300, "log10_per_second": {"r²SCAN+rVV10": 7.8, "HSE06-D3(BJ)": 6.9, "rev-vdW-DF2": 7.6, "RPBE": null}, "spread_in_decades": 0.9}, {"celsius": 400, "log10_per_second": {"r²SCAN+rVV10": 8.4, "HSE06-D3(BJ)": 7.7, "rev-vdW-DF2": 8.2, "RPBE": null}, "spread_in_decades": 0.7}]}, {"of": "Backwards from the path's end over the saddle. The molecule can desorb instead, so this doesn't rank gases by how readily they react.", "rates": [{"celsius": 100, "log10_per_second": {"r²SCAN+rVV10": 2.7, "HSE06-D3(BJ)": 0.8, "rev-vdW-DF2": 2.8, "RPBE": -0.7}, "spread_in_decades": 2.0}, {"celsius": 200, "log10_per_second": {"r²SCAN+rVV10": 4.6, "HSE06-D3(BJ)": 3.1, "rev-vdW-DF2": 4.7, "RPBE": 1.9}, "spread_in_decades": 1.6}, {"celsius": 300, "log10_per_second": {"r²SCAN+rVV10": 5.9, "HSE06-D3(BJ)": 4.6, "rev-vdW-DF2": 5.9, "RPBE": null}, "spread_in_decades": 1.3}, {"celsius": 400, "log10_per_second": {"r²SCAN+rVV10": 6.7, "HSE06-D3(BJ)": 5.7, "rev-vdW-DF2": 6.8, "RPBE": null}, "spread_in_decades": 1.1}]}]}, "notes": ["DFT's first path began at -0.90 eV from the reactants apart in r²SCAN+rVV10, had no saddle, and left the barrier unknown. It then tried the proposed paths that have saddles. This record gives the second path. The first's last energy is -0.66 eV.", "HSE06-D3(BJ)'s exact exchange is on VASP's coarser grid (PRECFOCK = Fast). "], "states": {"about": "All of these are r²SCAN+rVV10's, unless a key names another method. An atom's number is its place in the cell, and a bonded neighbour is any atom within about 1.3 times the sum of the covalent radii, which at a saddle can be a mere contact. Energies count from the surface before the step, with any arriving gas far away. An imaginary wavenumber is from DFT's curvature along a direction that the optimiser's model gave, so its size is roughly a lower limit. Stiff vibrations are the harmonic ones above 1300 cm⁻¹, of the atoms around the reacting bonds alone. A slab's gap and edges are those of the whole thin slab at its k-points, surface states and underside included, so they aren't the material's own. Where a molecule has no bound empty level, its LUMO is a state of its box. The dipole is the whole cell's, and is positive where its positive end is on top. Bader's charges are from VASP's smooth valence density, in basins that critic2 found, and in tests lay up to 0.23 e from those of our DFT code (about 6% of Si's, and 10% of H's). ", "in_order": [{"state": "the surface before the step", "is": "a minimum", "lengths_Å": {"O114–H135": 0.96}, "stiff_vibrations_per_cm": [3807], "bonded_neighbours_Å": {"O114": "H135 0.96, Al110 1.83, Al100 1.94", "H135": "O114 0.96"}, "bader_charges_e": {"O114": -1.45, "H135": 0.61}, "gap_eV": {"r²SCAN+rVV10": 4.97, "HSE06-D3(BJ)": 5.65}, "band_edges_from_the_vacuum_eV": {"r²SCAN+rVV10": {"highest_filled": -5.57, "lowest_empty": -0.6}, "HSE06-D3(BJ)": {"highest_filled": -6.32, "lowest_empty": -0.67}}, "dipole_e_Å": 0.85}, {"state": "the arriving gas", "is": "a molecule of TiC₄H₁₂O₄", "lengths_Å": {"Ti155–O162": 1.8}, "stiff_vibrations_per_cm": [1463, 1479, 1481, 2975, 3043, 3049], "bonded_neighbours_Å": {"Ti155": "O167 1.80, O172 1.80, O157 1.80, O162 1.80", "O162": "C161 1.40, Ti155 1.80"}, "bader_charges_e": {"Ti155": 2.24, "O162": -1.16}, "homo_lumo_gap_eV": {"r²SCAN+rVV10": 4.83, "HSE06-D3(BJ)": 6.11}}, {"state": "the adsorbed complex", "is": "a minimum off the path, the lowest that was found with the gas whole, which may lie at another site", "energy_eV": -1.43, "lengths_Å": {"Ti155–O162": 1.84, "Ti155–O129": 2.24, "O167–H142": 1.74}, "stiff_vibrations_per_cm": [1457, 1474, 1493, 2965, 3037, 3046, 3750], "bonded_neighbours_Å": {"O129": "H152 0.98, Al110 1.89, Al101 2.15, Ti155 2.24", "H142": "O122 0.97", "Ti155": "O172 1.83, O162 1.84, O157 1.84, O167 1.87, O129 2.24", "O162": "C161 1.41, Ti155 1.84", "O167": "C166 1.41, Ti155 1.87"}, "bader_charges_e": {"O129": -1.49, "H142": 0.67, "Ti155": 2.28, "O162": -1.15, "O167": -1.19, "sum over the atoms from the gas": -0.01}, "gap_eV": {"r²SCAN+rVV10": 3.24, "HSE06-D3(BJ)": 4.55}, "dipole_e_Å": 1.0, "other_bonds_since_the_reactants": "O129–Ti155 formed"}, {"state": "the path's start", "is": "a minimum", "energy_eV": -1.01, "lengths_Å": {"H135–O162": 2.22, "Ti155–O114": 2.18, "O114–H135": 0.97, "Ti155–O162": 1.88}, "other_bonds_since_the_reactants": "O128–Ti155 formed"}, {"state": "the saddle", "is": "a saddle", "energy_eV": -0.84, "lengths_Å": {"H135–O162": 1.26, "Ti155–O114": 2.11, "O114–H135": 1.14, "Ti155–O162": 2.13}, "angles_deg": {"O114–H135–O162": 144, "Ti155–O162–H135": 74, "H135–O114–Ti155": 77, "O162–Ti155–O114": 65}, "imaginary_wavenumber_per_cm": 476, "stiff_vibrations_per_cm": [1461, 1466, 1474, 1771, 2957, 3012, 3038], "bonded_neighbours_Å": {"O114": "H135 1.14, Al110 1.82, Al100 1.94, Ti155 2.11", "H135": "O114 1.14", "Ti155": "O167 1.85, O172 1.86, O157 1.93, O114 2.11, O162 2.13, O128 2.16", "O162": "C161 1.40, Ti155 2.13"}, "bader_charges_e": {"O114": -1.47, "H135": 0.65, "Ti155": 2.28, "O162": -1.21}, "gap_eV": {"r²SCAN+rVV10": 3.85, "HSE06-D3(BJ)": 5.16}, "dipole_e_Å": 0.54, "other_bonds_since_the_reactants": "O128–Ti155 formed"}, {"state": "the path's end", "is": "a minimum", "energy_eV": -1.62, "lengths_Å": {"H135–O162": 0.98, "Ti155–O114": 1.89, "O114–H135": 3.07, "Ti155–O162": 3.93}, "stiff_vibrations_per_cm": [1441, 1457, 1485, 1503, 2977, 3045, 3085, 3376], "bonded_neighbours_Å": {"O114": "Al110 1.82, Al100 1.93, Ti155 1.89", "H135": "O162 0.98", "Ti155": "O167 1.83, O172 1.86, O114 1.89, O157 1.93, O128 2.12, O124 2.35", "O162": "H135 0.98, C161 1.42"}, "bader_charges_e": {"O114": -1.42, "H135": 0.68, "Ti155": 2.3, "O162": -1.23}, "gap_eV": {"r²SCAN+rVV10": 3.85, "HSE06-D3(BJ)": 5.14}, "dipole_e_Å": 0.66, "other_bonds_since_the_reactants": "O124–Ti155 and O128–Ti155 formed"}, {"state": "the surface after the step", "is": "a minimum", "lengths_Å": {"Ti155–O114": 1.91}, "bonded_neighbours_Å": {"O114": "Al110 1.81, Al100 1.92, Ti155 1.91", "Ti155": "O172 1.81, O167 1.84, O114 1.91, O157 1.93, O128 2.14, O124 2.39"}, "bader_charges_e": {"O114": -1.44, "Ti155": 2.29}, "gap_eV": {"r²SCAN+rVV10": 4.25, "HSE06-D3(BJ)": 5.56}, "band_edges_from_the_vacuum_eV": {"r²SCAN+rVV10": {"highest_filled": -5.94, "lowest_empty": -1.68}, "HSE06-D3(BJ)": {"highest_filled": -6.72, "lowest_empty": -1.16}}, "dipole_e_Å": 0.57, "other_bonds_since_the_reactants": "O124–Ti155 and O128–Ti155 formed"}, {"state": "the leaving gas", "is": "a molecule of CH₄O", "lengths_Å": {"H135–O162": 0.96}, "stiff_vibrations_per_cm": [1368, 1466, 1488, 1501, 2982, 3037, 3104, 3794], "bonded_neighbours_Å": {"H135": "O162 0.96", "O162": "H135 0.96, C161 1.42"}, "bader_charges_e": {"H135": 0.61, "O162": -1.17}, "homo_lumo_gap_eV": {"r²SCAN+rVV10": 6.38, "HSE06-D3(BJ)": 7.04}}]}, "structures": {"about": "Positions in Å of the reacting groups and the atoms that hold them, with the vacuum along +z. The slab is periodic in its plane, so two bonded atoms may be printed a cell apart. The minima and saddles are r²SCAN+rVV10's.", "the path's start": "Al100 1.79 5.18 11.32; Al110 2.75 7.82 11.69; O114 1.76 6.65 12.72; O124 4.27 7.33 12.52; O128 3.22 4.73 12.55; H135 0.98 7.05 13.11; Ti155 2.67 5.64 14.44; C156 5.09 4.99 16.03; O157 4.42 4.84 14.81; H158 5.28 6.05 16.25; H159 4.52 4.57 16.87; H160 6.05 4.46 15.99; C161 0.01 5.80 15.86; O162 1.11 6.37 15.22; H163 -0.53 6.58 16.41; H164 0.31 5.01 16.57; H165 -0.69 5.35 15.14; C166 2.40 2.84 15.57; O167 1.90 3.99 14.97; H168 2.39 2.92 16.67; H169 3.44 2.64 15.27; H170 1.77 1.97 15.31; C171 3.03 8.33 15.76; O172 3.52 7.20 15.08; H173 2.35 8.04 16.56; H174 2.48 8.99 15.07; H175 3.87 8.89 16.19", "the saddle": "Al100 1.79 5.20 11.35; Al110 2.70 7.81 11.71; O114 1.72 6.61 12.67; O124 4.24 7.34 12.58; O128 3.26 4.71 12.57; H135 1.03 6.84 13.55; Ti155 2.80 5.87 14.33; C156 5.13 5.23 16.00; O157 4.49 5.06 14.76; H158 5.39 6.28 16.17; H159 4.47 4.91 16.83; H160 6.04 4.62 16.04; C161 -0.13 6.32 15.53; O162 0.96 6.84 14.81; H163 -0.93 7.07 15.58; H164 0.17 6.08 16.55; H165 -0.55 5.41 15.08; C166 2.32 3.22 15.62; O167 1.90 4.48 15.16; H168 2.28 3.20 16.72; H169 3.35 3.00 15.31; H170 1.65 2.44 15.24; C171 2.94 8.47 15.88; O172 3.48 7.39 15.17; H173 2.18 8.14 16.59; H174 2.48 9.19 15.19; H175 3.75 8.97 16.43", "the path's end": "Al100 1.79 5.21 11.36; Al110 2.65 7.81 11.71; O114 1.71 6.60 12.69; O124 4.17 7.36 12.69; O128 3.31 4.70 12.57; H135 1.29 8.54 15.03; Ti155 2.83 6.08 14.12; C156 4.88 5.46 16.15; O157 4.51 5.42 14.79; H158 5.77 6.10 16.29; H159 4.08 5.85 16.79; H160 5.14 4.46 16.50; C161 -0.50 8.21 15.73; O162 0.46 9.06 15.11; H163 -1.44 8.77 15.79; H164 -0.19 7.94 16.75; H165 -0.66 7.29 15.15; C166 1.92 3.67 15.60; O167 1.71 4.92 15.00; H168 1.66 3.72 16.66; H169 2.97 3.37 15.51; H170 1.29 2.91 15.12; C171 3.70 8.58 15.61; O172 2.78 7.59 15.20; H173 3.52 8.84 16.66; H174 3.58 9.48 15.00; H175 4.73 8.22 15.52"}, "notes_on_the_results": {"doubts": ["The path's start lies 0.42 eV above the adsorbed complex. No path up to it was converged, so a higher saddle may lie there. Or a much easier way may start from that complex."]}, "run_times": ["search for the step's paths with the learned potential PET-MAD and D3(BJ) (175 atoms): 7,518 s on 16 vCPUs (AMD EPYC).", "first guesses at the step's saddles with the learned potential PET-MAD and D3(BJ) (175 atoms): 997 s on 16 vCPUs (AMD EPYC).", "searches for saddles and their ends with a learned potential, and not DFT, 3 runs (175 atoms): 59 to 387 s each on one shared H100.", "turning groups about their bonds, with no energies: 6 s on 4 vCPUs (AMD EPYC).", "relaxations with a learned potential, and not DFT, 2 runs (169 to 175 atoms): 63 to 80 s each on one shared H100.", "checks of the proposed structures with the learned potential PET-MAD and D3(BJ), 2 runs (175 atoms): 77 to 773 s each on 8 vCPUs (AMD EPYC).", "r²SCAN+rVV10 relaxation in VASP, with the learned potential PET-MAD choosing the steps, 11 runs (154 to 175 atoms): 573 to 1,173 s each on 32 vCPUs (AMD EPYC, Intel Xeon).", "r²SCAN+rVV10 single point in VASP, after a rough start in RPBE, 16 runs (154 to 175 atoms): 337 to 1,236 s each on 32 vCPUs (AMD EPYC, Intel Xeon).", "r²SCAN+rVV10 relaxation of a molecule in VASP, with the learned potential PET-MAD choosing the steps, 4 runs (6 to 21 atoms): 65 to 6,990 s each on 8 vCPUs (AMD EPYC, Intel Xeon).", "r²SCAN+rVV10 single point of a molecule in VASP, after a rough start in RPBE, 4 runs (6 to 21 atoms): 89 to 286 s each on 8 vCPUs (AMD EPYC, Intel Xeon).", "r²SCAN+rVV10 search for saddles and their ends in VASP, with the learned potential PET-MAD choosing the steps, 2 runs (175 atoms): 9,537 to 14,739 s each on 32 vCPUs (AMD EPYC).", "search for the lowest product with the learned potential PET-MAD and D3(BJ) (175 atoms): 1,274 s on 16 vCPUs (AMD EPYC).", "rev-vdW-DF2 single point in VASP, after a rough start in RPBE, 8 runs (154 to 175 atoms): 262 to 1,092 s each on 16 vCPUs (AMD EPYC, Intel Xeon).", "RPBE single point in VASP, after a rough start in RPBE, 8 runs (154 to 175 atoms): 193 to 919 s each on 16 vCPUs (AMD EPYC, Intel Xeon).", "HSE06-D3(BJ) single point in VASP, after a rough start in RPBE, 8 runs (154 to 175 atoms): 907 to 11,975 s each on 32 vCPUs (AMD EPYC, Intel Xeon).", "rev-vdW-DF2 single point of a molecule in VASP, after a rough start in RPBE, 3 runs (6 to 21 atoms): 28 to 176 s each on 8 vCPUs (AMD EPYC, Intel Xeon).", "RPBE single point of a molecule in VASP, after a rough start in RPBE, 3 runs (6 to 21 atoms): 17 to 66 s each on 8 vCPUs (AMD EPYC, Intel Xeon).", "HSE06-D3(BJ) single point of a molecule in VASP, after a rough start in RPBE, 3 runs (6 to 21 atoms): 32 to 141 s each on 8 vCPUs (AMD EPYC, Intel Xeon).", "r²SCAN+rVV10 force constants by finite differences in VASP, 9 runs (154 to 175 atoms): 2,250 to 13,664 s each on 32 vCPUs (AMD EPYC, Intel Xeon).", "r²SCAN+rVV10 force constants by finite differences in VASP, 3 runs (6 to 21 atoms): 636 to 5,525 s each on 8 vCPUs (AMD EPYC)."]}